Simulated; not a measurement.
{"formula": "BaMgSn3", "space_group": "I4mm", "property": "optical response and colour of a metal", "method": {"name": "r²SCAN", "program": "dft", "known_error": "In our tests on 21 metals, its reflectance near 633 nm missed the measured one by 4 percentage points in the median, but by 19 to 28 in copper, TiN and AuAl₂, and in an earlier test by 38 in VN."}, "notes": ["The spectrum is that of independent particles, without local fields or spin–orbit coupling. The free electrons' damping isn't calculated, but taken as 0.1 eV. The transitions between bands are smeared by 0.1 eV, and their lifetimes, which would smooth peaks and dips, are left out.", "A reflectance is a flat surface's at normal incidence, and the colour is that of its mirror reflection in daylight. They and ε are means over polarisations. The film is free-standing and has that mean ε, and the sunlight is AM1.5G. The sphere is far smaller than the wavelength, and a value for a range is a mean over photon energy. The dip is the lowest clear local minimum from 390 to 750 nm, and its place is only rough.", "The lowest plasmon is taken as the first energy at which ε₁ rises through zero with an ε₂ under 2, or under 5 if that zero is sharp. The strongest peak of energy loss can lie far higher. Over 8 eV ε₁ often grazes zero, so the plasmon can be many eV wide, and another zero could have counted. Its energy hasn't been tested against measurement.", "The remaining notes are on the crystal's structure and ground state.", "r²SCAN puts grey tin, the reference for Sn, about 0.1 eV per atom too far below white tin, the metal (against the real difference in Mehl et al., arXiv:2010.07168). So a metal's formation energy can be about 0.1 eV too high for each Sn atom, as our fit to measured intermetallics also finds, with a wide scatter. That changes its energy above the hull only where elemental Sn is a competing phase."], "caution": "The crystal's structure or ground state is in some doubt; see the notes after the results.", "structure": {"cell": {"a": 5.269, "c": 11.202}, "sites": [["Ba", "2a", 0, 0, 0], ["Mg", "2a", 0, 0, 0.3626], ["Sn", "2a", 0, 0, 0.6163], ["Sn", "4b", 0, 0.5, 0.2465]], "relaxed_in": "r²SCAN", "starting_structure": "a calculated one from the Alexandria database"}, "values": {"unscreened_plasma_energy_of_free_electrons_eV": 5.2, "least_unscreened_plasma_energy_over_polarisations_eV": 1.45, "polarisation_of_plasmon_and_onset": "across c", "lowest_plasmon_eV": 11.15, "interband_onset_eV": null, "reflectance_percent": {"450 nm": 58, "550 nm": 55, "633 nm": 53, "650 nm": 53}, "permittivity_at_633_nm": {"ε1": 2.3, "ε2": 18}, "dip_in_reflectance": {"wavelength_nm": 600, "reflectance_percent": 51}, "interband_ε2": {"0.5 eV": 25, "0.75 eV": 25, "1 eV": 14, "1.25 eV": 12, "1.5 eV": 17, "2 eV": 17, "3 eV": 16, "5 eV": 4.6}, "colour_CIELAB": {"L*": 79, "a*": -2, "b*": -3, "C*": 4}, "sunlight_absorbed_by_an_opaque_piece_percent": 41, "daylight_through_a_10_nm_film_percent": 21, "width_of_hyperbolic_range_eV": 0.7, "absorption_of_a_small_sphere_in_water_um2_per_um3": {"400 to 700 nm": 13, "700 to 1350 nm": 5.0}, "mean_interband_ε2_from_800_to_2500_nm": 18}, "ground_state": {"method": "r²SCAN", "program": "dft", "energy_above_hull_meV_per_atom": 73, "magnetic_order": "none"}, "notes_on_the_results": {"notes": ["The free electrons' plasma energy is 5.20 eV (6.3 across c and 1.4 along c). The plasmon is given for light polarised across c, where the crystal conducts best. With the transitions between bands, the lowest plasmon lies at 11.15 eV, where that polarisation's ε₁ rises through zero and ε₂, with the free electrons' part, is 0.35.", "Up to 8 eV, the mean ε₂ of the transitions between bands has a local peak of 23 at 2.4 eV. For light polarised across c, the ε₂ of the transitions between bands is already over 1 at 0.3 eV, the lowest energy that is looked at, so no onset is given. A clear window, in which it stays under 1 just above the plasmon, is looked for only where the plasmon lies under 5 eV.", "At 633 nm, by axis, ε is −3.5 + 19i across c and 14 + 17i along c. Depending on the polarisation, it reflects 56% across c and 46% along c, a contrast of 10 points.", "The absorption of a small sphere of it in water has no strong, clear peak between 0.5 and 5 eV, but rises to 122 μm² per μm³ by 5 eV. The sphere's plasmon needs ε₁ near −3.5 and a small ε₂.", "From 0.51 eV to 1.21 eV the crystal is hyperbolic: ε₁ is negative for one polarisation and positive for another, and in both larger in size than ε₂. The loss matters least at 0.88 eV, where ε is −46 + 28i across c and 17 + 6.0i along c. Its lower end is set by the positive ε₁, and just beyond it ε is 9.5 + 10i along c. Its upper end is set by the negative ε₁, and just beyond it ε is −17 + 17i across c.", "The remaining notes are on the crystal's structure and ground state.", "Another structure of this formula, one from Alexandria in space group C2, lies 12 meV per atom below the crystal."]}, "run_times": {"this_property": ["r²SCAN single point with independent-particle optics (5 atoms, 392 k-points, 196-point k-mesh for the optics, 80 bands, k·p interpolation between the k-points): 75 s on 4 vCPUs (Intel Xeon)."]}}